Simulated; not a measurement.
{"material": "amorphous Ta₇₅Al₁₄Zr₁₁ oxide", "family": "amorphous high-κ oxides", "design": {"base": "Ta", "second": "Al", "second_percent": 14, "third": "Zr", "third_percent": 11, "fourth": null, "fourth_percent": 0, "nitrogen": 0}, "nominal_atomic_percent": {"Al": 4.24, "O": 69.74, "Ta": 22.69, "Zr": 3.33}, "method": "One cell of this glass, which learned potentials quenched from the melt and DFT then relaxed. One cell's values scatter about the glass's. Springs kept the hot anions from pairing. So fast a quench leaves more disorder than a real glass has, and the composition may really crystallise or unmix. VASP then calculated the cells in r²SCAN+rVV10 at one k-point, without spin. A cell counts as relaxed if no force is over 0.15 eV/Å. A learned potential proposes how the ions follow a strain or a field, and directions in which it slides are pinned. That can leave one cell's modulus a fifth too high. The moduli are Voigt's averages, an upper bound. Neighbours are counted within 1.32 times the cation's usual distance to its three nearest anions, and their means are over the cations. The mean bond length averages each kind of bond's median. The formation energy is from the elements' crystals and molecules, whose runs had their own cutoff and k-meshes, with no correction. The electrons' responses are plain r²SCAN's. The spectrum is of independent electrons on a finer mesh, with the empty bands raised by HSE06's shift. Tauc's line is fitted where α is 30,000 to 200,000 per cm, and no gap is given where it ends well below the cells' lowest transitions. The index is at 633 nm, from ε∞ in a finite field, with that spectrum's dispersion.", "check_against_measurements": {"summary": "Against measurements on dense films and bulk glasses of oxides and oxynitrides, this method's mean error, and its root-mean-square error in a change, were: density 1% low and 5% (45 cases); Young's modulus 18% low and 21% (29 cases); index 1% high and 3% (34 cases); dielectric constant κ 3% low and 37% (76 cases); Tauc gap 13% low and 23% (31 cases, and 1 with no value). Over amorphous materials of all sorts, they were 1% high and 2% for 50 bond lengths, and 1% high and 13% for 53 coordination numbers. No formation energy or thermal conductivity was compared.", "properties": {"density": {"bar": "met", "least_change_taken_as_resolved": "12%"}, "Young's modulus": {"bar": "missed, with an error in a change of 21% (23% among films), against a bar of 11% and 64% for predicting no change", "least_change_taken_as_resolved": "26%"}, "refractive index": {"bar": "missed, with an error in a change of 4.1% among films, against a bar of 3.5% and 19% for predicting no change", "least_change_taken_as_resolved": "7%"}, "dielectric constant κ": {"bar": "missed, with an error in a change of 37% (45% among films), against a bar of 15% and 90% for predicting no change", "least_change_taken_as_resolved": "57%"}, "Tauc gap": {"bar": "missed, with an error in a change of 23%, against a bar of 9% and 39% for predicting no change", "least_change_taken_as_resolved": "26%"}, "mean bond length": {"bar": "missed, with an error in a change of 2.7% among films, against a bar of 2% and 22% for predicting no change", "least_change_taken_as_resolved": "4%"}, "mean coordination number": {"bar": "missed, with an error in a change of 13% (15% among films), against a bar of 10% and 69% for predicting no change", "least_change_taken_as_resolved": "17%"}}}, "atoms_in_the_cell": {"Al": 4, "O": 69, "Ta": 22, "Zr": 4}, "density_g_per_cm3": 6.605, "youngs_modulus_gpa": 72.821, "mean_coordination": 5.367, "mean_bond_length_angstrom": 1.951, "formation_energy_ev_per_atom": -3.09, "static_dielectric_constant": 15.821, "refractive_index": 2.003, "tauc_gap_ev": 4.947, "bulk_modulus_gpa": 54.948, "shear_modulus_gpa": 28.465, "electronic_dielectric_constant": 3.866, "hse06_gap_between_levels_at_gamma_ev": 4.235, "failures": [], "structure_from_the_learned_potential": {"cubic_cell_side_angstrom": 11.26, "positions_angstrom": {"Al": [[7.351, 0.158, 1.628], [0.969, 0.436, 0.87], [1.336, 5.459, 1.594], [4.165, 1.049, 5.073]], "O": [[9.778, 2.929, 9.707], [6.28, 10.272, 2.445], [11.045, 6.264, 5.555], [3.635, 3.077, 10.099], [9.52, 6.223, 2.739], [6.012, 7.648, 2.825], [2.61, 4.364, 1.263], [10.274, 3.338, 3.968], [1.036, 10.243, 1.768], [2.021, 4.752, 5.545], [0.866, 5.769, 3.294], [6.921, 5.556, 8.425], [2.844, 8.078, 3.746], [8.647, 0.917, 8.089], [3.53, 9.106, 1.618], [9.065, 6.278, 9.754], [5.789, 4.556, 6.055], [7.884, 8.605, 9.431], [8.485, 0.972, 5.412], [4.099, 5.646, 4.282], [8.55, 5.211, 5.052], [0.433, 0.085, 5.151], [9.066, 8.718, 1.707], [5.123, 4.044, 2.106], [1.016, 0.112, 10.341], [3.737, 0.159, 9.507], [5.681, 0.956, 5.965], [0.69, 10.579, 7.627], [2.81, 0.742, 6.119], [6.562, 7.066, 6.113], [8.849, 3.39, 1.032], [1.107, 3.094, 10.381], [7.419, 2.932, 3.482], [8.239, 8.119, 4.115], [3.939, 2.771, 4.885], [11.166, 4.845, 0.795], [7.24, 9.86, 6.39], [7.666, 3.01, 7.022], [9.421, 4.565, 7.506], [4.055, 11.117, 3.764], [5.12, 9.177, 10.69], [7.112, 5.457, 2.337], [5.684, 8.033, 8.409], [1.517, 8.415, 6.161], [3.583, 6.702, 6.475], [6.532, 1.641, 1.237], [11.164, 7.853, 8.474], [9.81, 9.204, 6.16], [6.287, 11.092, 8.489], [5.234, 6.472, 10.485], [1.586, 7.24, 1.072], [11.072, 1.705, 1.15], [6.273, 4.044, 11.096], [10.488, 9.347, 10.634], [0.534, 5.114, 8.516], [5.074, 8.912, 4.943], [8.827, 6.912, 7.086], [7.551, 7.393, 0.352], [2.532, 8.732, 9.85], [3.368, 4.124, 7.676], [7.95, 10.719, 0.141], [10.887, 2.196, 6.821], [0.284, 8.641, 3.774], [8.761, 0.654, 2.604], [2.814, 5.639, 10.124], [4.032, 9.542, 7.379], [4.126, 6.406, 1.438], [2.555, 1.217, 0.756], [1.841, 1.987, 8.32]], "Ta": [[6.906, 6.942, 9.684], [1.162, 0.958, 6.859], [4.758, 9.522, 3.16], [9.415, 2.637, 7.898], [4.87, 7.988, 6.583], [7.501, 4.967, 6.668], [7.213, 0.451, 6.839], [10.576, 3.209, 0.19], [2.095, 4.263, 9.09], [4.898, 10.011, 9.007], [8.717, 9.096, 11.097], [0.229, 9.512, 5.453], [6.966, 3.425, 1.416], [3.843, 4.33, 5.826], [2.558, 1.467, 10.188], [7.975, 7.291, 2.338], [8.135, 8.272, 5.921], [8.876, 1.967, 3.881], [10.282, 5.267, 4.162], [10.196, 6.269, 8.334], [1.654, 8.609, 2.357], [5.203, 5.84, 2.812]], "Zr": [[1.824, 6.654, 5.051], [3.721, 7.797, 11.14], [0.769, 9.465, 9.36], [4.219, 4.554, 0.152]]}}, "structure_relaxed_by_dft": {"cubic_cell_side_angstrom": 11.18, "positions_angstrom": {"Al": [[7.238, 0.164, 1.559], [0.957, 0.407, 0.909], [1.337, 5.426, 1.587], [4.103, 1.039, 4.984]], "O": [[9.697, 2.894, 9.686], [6.175, 10.206, 2.374], [10.956, 6.206, 5.611], [3.645, 3.013, 10.036], [9.48, 6.259, 2.741], [5.932, 7.602, 2.815], [2.601, 4.322, 1.257], [10.272, 3.351, 3.882], [0.956, 10.126, 1.792], [1.939, 4.706, 5.568], [0.892, 5.801, 3.285], [6.794, 5.455, 8.338], [2.899, 8.056, 3.73], [8.831, 0.781, 7.943], [3.461, 9.047, 1.576], [8.984, 6.15, 9.653], [5.743, 4.434, 5.891], [7.854, 8.518, 9.344], [8.503, 1.004, 5.297], [3.936, 5.614, 4.239], [8.483, 5.16, 4.982], [0.435, 0.12, 5.09], [8.929, 8.757, 1.73], [5.069, 4.006, 2.109], [0.995, 0.108, 10.293], [3.747, 0.105, 9.453], [5.658, 0.968, 5.776], [0.654, 10.52, 7.529], [2.825, 0.759, 6.128], [6.491, 6.945, 6.038], [8.813, 3.327, 1.117], [1.118, 3.048, 10.37], [7.389, 2.893, 3.465], [8.11, 8.127, 4.117], [3.809, 2.739, 4.732], [11.065, 4.831, 0.827], [7.226, 9.923, 6.389], [7.545, 2.801, 7.063], [9.229, 4.49, 7.413], [3.92, 11.011, 3.721], [5.111, 9.139, 10.599], [7.058, 5.433, 2.375], [5.72, 8.009, 8.317], [1.583, 8.374, 6.198], [3.559, 6.606, 6.483], [6.429, 1.659, 1.192], [11.048, 7.772, 8.406], [9.758, 9.081, 6.146], [6.298, 0.079, 8.43], [5.186, 6.45, 10.361], [1.576, 7.166, 1.038], [11.011, 1.687, 1.247], [6.288, 4.127, 11.032], [10.412, 9.275, 10.593], [0.503, 4.989, 8.396], [5.089, 8.879, 4.939], [8.679, 6.855, 7.049], [7.522, 7.312, 0.355], [2.449, 8.624, 9.765], [3.387, 3.981, 7.603], [7.82, 10.684, 0.043], [10.876, 2.32, 6.739], [0.34, 8.524, 3.852], [8.671, 0.592, 2.506], [2.789, 5.549, 10.006], [4.057, 9.524, 7.349], [4.11, 6.368, 1.407], [2.564, 1.138, 0.804], [1.809, 1.96, 8.32]], "Ta": [[6.909, 6.84, 9.618], [1.142, 1.003, 6.777], [4.681, 9.432, 3.14], [9.381, 2.57, 7.871], [4.822, 7.932, 6.552], [7.397, 4.982, 6.576], [7.187, 0.704, 6.773], [10.535, 3.17, 0.23], [2.071, 4.149, 8.992], [5.028, 9.996, 8.914], [8.629, 9.059, 11.025], [0.264, 9.468, 5.509], [6.927, 3.422, 1.443], [3.776, 4.254, 5.753], [2.583, 1.4, 10.155], [7.908, 7.275, 2.363], [8.014, 8.312, 5.926], [8.892, 1.938, 3.741], [10.236, 5.247, 4.146], [10.11, 6.176, 8.202], [1.627, 8.51, 2.357], [5.133, 5.793, 2.822]], "Zr": [[1.827, 6.623, 5.069], [3.689, 7.762, 11.029], [0.727, 9.399, 9.274], [4.202, 4.528, 0.126]]}}, "run_times": ["melt and quench on the learned potential PET-MAD-S 1.6 (with VASP's single points, to correct its pressure), 6 runs (96 to 103 atoms): 3,680 to 10,828 s each on 4 vCPUs (AMD EPYC, Intel Xeon).", "r²SCAN+rVV10 relaxation in VASP, 6 runs (96 to 103 atoms): 229 to 1,781 s each on 16 vCPUs (AMD EPYC, Intel Xeon).", "r²SCAN response to a field in VASP, 4 runs (96 to 103 atoms): 1,005 to 2,879 s each on 16 vCPUs (AMD EPYC, Intel Xeon).", "r²SCAN+rVV10 force constants in VASP, 4 runs (96 to 103 atoms): 428 to 870 s each on 16 vCPUs (AMD EPYC, Intel Xeon).", "r²SCAN+rVV10 elastic constants in VASP, 6 runs (96 to 103 atoms): 802 to 1,560 s each on 16 vCPUs (AMD EPYC, Intel Xeon).", "HSE06 levels in VASP, 4 runs (96 to 103 atoms): 93 to 323 s each on 16 vCPUs (AMD EPYC).", "r²SCAN optical spectrum in VASP, 4 runs (96 to 103 atoms): 349 to 795 s each on 16 vCPUs (AMD EPYC, Intel Xeon).", "r²SCAN response to a field in VASP (again, by damped steps, as the Born charges had missed their sum rule) (103 atoms): 2,183 s on 16 vCPUs (AMD EPYC)."]}